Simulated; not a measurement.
{"material": "amorphous Al₂Hf₂O₇ on 4H-SiC", "family": "amorphous insulators on GaN and silicon carbide", "design": {"channel": "4H-SiC", "host": "Hf", "guest": "Al", "share": 0.5, "nitrogen": 0}, "what": "one periodic stack of amorphous Al₂Hf₂O₇ and 4H-SiC(0001), with two interfaces", "formula": "Al18Hf18C120H24O75Si120", "method": "Quenched from the melt with the learned potential PET-MAD, and partly relaxed in r²SCAN with the channel's inner planes held. The barriers use this stack's line-up, HSE06 edges for the channel, and dielectric-dependent PBE0 edges for the vibrating glass. The channel is two mirrored halves, whose backs are capped with hydrogen and face each other across a gap.", "check_against_measurements": {"summary": "Barriers for holes were compared with 18 photoemission values from three groups, mostly of simple oxides on GaN. A change of insulator within one group's values was 0.63 eV off, against 1.03 eV for predicting no change, but among the metal oxides alone it was hardly better than predicting no change. Barriers for electrons failed the same check (1.6 eV off, no better than no change), and oxynitrides, the interface's own dipole and the other properties are unchecked.", "properties": {"barrier for holes": {"bar": "missed, with an error in a change of 0.63 eV, where 0.5 was allowed and predicting no change gives 1.03", "least_change_taken_as_resolved": "0.65 eV"}}, "failed": {"barrier for electrons": "an error in a change of 1.63 eV, against a bar of 0.50 and 1.60 for predicting no change"}}, "known_limit": "Against 12 measured cases on GaN and SiC, ten of this method's conduction edges were within about 0.8 eV, as often high as low. MgO's was about 3 eV too low, and that of an oxide of Al and Ti 1.5 eV too high. So a change in the barrier for electrons between insulators was no better than predicting none.", "caveats": ["By our own rule, a cell is partly crystallised if its cations' strongest Bragg peak is over half a perfect crystal's. Glassy ones have 0.15 to 0.4 of it, and some lie between.", "The hybrid's gaps of these glasses can miss those of real films by about 2 eV either way. Silica's is 9.9 eV against a measured 8.9 (Afanas'ev and Stesmans, 2000), and MgO's barriers on GaN are 2.3 eV for holes and 0.1 for electrons, against a measured 1.2 and 2.8 (Supardan and colleagues, 2019)."], "against_photoemission": "In this design's mean, the insulator's conduction edge over the channel's valence edge is within 0.1 eV of one group's measured value, and the barrier for holes is 0.73 eV above one group's measured value.", "quench_ps": 13.8, "partly_crystallised": false, "strongest_bragg_peak_of_the_cations": 0.327, "barriers_ev": {"electrons": 1.247, "holes": 2.259}, "r2scan_gap_at_one_k_point_ev": 2.987, "largest_force_left_ev_angstrom": 0.092, "structure_from_learned_potential": {"lattice_angstrom": [[9.228, 5.328, 0.0], [-9.228, 5.328, 0.0], [0.0, 0.0, 42.253]], "sites_fractional": [["Si", 0.9973, 0.4959, 0.6483], ["Si", 0.1709, 0.8339, 0.6499], ["Si", 0.002, 0.0007, 0.6484], ["Si", 0.1641, 0.3335, 0.6489], ["Si", 0.3287, 0.6614, 0.6489], ["Si", 0.3419, 0.1697, 0.6486], ["Si", 0.4988, 0.4993, 0.6477], ["Si", 0.6678, 0.8286, 0.651], ["Si", 0.4983, 0.9992, 0.6469], ["Si", 0.67, 0.3311, 0.6478], ["Si", 0.8366, 0.6707, 0.6509], ["Si", 0.8359, 0.1666, 0.6483], ["C", 0.165, 0.6643, 0.6343], ["C", 0.3327, 0.0005, 0.6329], ["C", 0.1708, 0.1685, 0.6351], ["C", 0.3316, 0.4984, 0.6336], ["C", 0.4997, 0.8294, 0.6356], ["C", 0.5047, 0.3356, 0.6333], ["C", 0.6678, 0.6656, 0.6345], ["C", 0.8322, 0.9969, 0.6347], ["C", 0.6682, 0.1646, 0.6329], ["C", 0.8339, 0.5019, 0.6348], ["C", 0.0031, 0.8341, 0.6348], ["C", 0.0001, 0.3327, 0.6326], ["Si", 0.1663, 0.6662, 0.5893], ["Si", 0.3326, 0.0001, 0.5888], ["Si", 0.1675, 0.1669, 0.5895], ["Si", 0.3326, 0.4997, 0.5889], ["Si", 0.5002, 0.8323, 0.5896], ["Si", 0.501, 0.3338, 0.5887], ["Si", 0.6673, 0.6668, 0.5895], ["Si", 0.8324, 0.9989, 0.5894], ["Si", 0.667, 0.1664, 0.5887], ["Si", 0.8333, 0.5007, 0.5894], ["Si", 0.0006, 0.8334, 0.5896], ["Si", 0.0001, 0.3334, 0.5886], ["C", 0.1667, 0.5, 0.5742], ["C", 0.3333, 0.8333, 0.5742], ["C", 0.1667, 1.0, 0.5742], ["C", 0.3333, 0.3333, 0.5742], ["C", 0.5, 0.6667, 0.5742], ["C", 0.5, 0.1667, 0.5742], ["C", 0.6667, 0.5, 0.5742], ["C", 0.8333, 0.8333, 0.5742], ["C", 0.6667, 1.0, 0.5742], ["C", 0.8333, 0.3333, 0.5742], ["C", 0.0, 0.6667, 0.5742], ["C", 0.0, 0.1667, 0.5742], ["Si", 0.1667, 0.5, 0.5294], ["Si", 0.3333, 0.8333, 0.5294], ["Si", 0.1667, 1.0, 0.5294], ["Si", 0.3333, 0.3333, 0.5294], ["Si", 0.5, 0.6667, 0.5294], ["Si", 0.5, 0.1667, 0.5294], ["Si", 0.6667, 0.5, 0.5294], ["Si", 0.8333, 0.8333, 0.5294], ["Si", 0.6667, 1.0, 0.5294], ["Si", 0.8333, 0.3333, 0.5294], ["Si", 0.0, 0.6667, 0.5294], ["Si", 0.0, 0.1667, 0.5294], ["C", 0.1667, 0.6667, 0.5145], ["C", 0.3333, 0.0, 0.5145], ["C", 0.1667, 0.1667, 0.5145], ["C", 0.3333, 0.5, 0.5145], ["C", 0.5, 0.8333, 0.5145], ["C", 0.5, 0.3333, 0.5145], ["C", 0.6667, 0.6667, 0.5145], ["C", 0.8333, 0.0, 0.5145], ["C", 0.6667, 0.1667, 0.5145], ["C", 0.8333, 0.5, 0.5145], ["C", 0.0, 0.8333, 0.5145], ["C", 0.0, 0.3333, 0.5145], ["Si", 0.1667, 0.6667, 0.4698], ["Si", 0.3333, 0.0, 0.4698], ["Si", 0.1667, 0.1667, 0.4698], ["Si", 0.3333, 0.5, 0.4698], ["Si", 0.5, 0.8333, 0.4698], ["Si", 0.5, 0.3333, 0.4698], ["Si", 0.6667, 0.6667, 0.4698], ["Si", 0.8333, 0.0, 0.4698], ["Si", 0.6667, 0.1667, 0.4698], ["Si", 0.8333, 0.5, 0.4698], ["Si", 0.0, 0.8333, 0.4698], ["Si", 0.0, 0.3333, 0.4698], ["C", 1.0, 0.5, 0.455], ["C", 0.1667, 0.8333, 0.455], ["C", 0.0, 0.0, 0.455], ["C", 0.1667, 0.3333, 0.455], ["C", 0.3333, 0.6667, 0.455], ["C", 0.3333, 0.1667, 0.455], ["C", 0.5, 0.5, 0.455], ["C", 0.6667, 0.8333, 0.455], ["C", 0.5, 1.0, 0.455], ["C", 0.6667, 0.3333, 0.455], ["C", 0.8333, 0.6667, 0.455], ["C", 0.8333, 0.1667, 0.455], ["Si", 1.0, 0.5, 0.4102], ["Si", 0.1667, 0.8333, 0.4102], ["Si", 0.0, 0.0, 0.4102], ["Si", 0.1667, 0.3333, 0.4102], ["Si", 0.3333, 0.6667, 0.4102], ["Si", 0.3333, 0.1667, 0.4102], ["Si", 0.5, 0.5, 0.4102], ["Si", 0.6667, 0.8333, 0.4102], ["Si", 0.5, 1.0, 0.4102], ["Si", 0.6667, 0.3333, 0.4102], ["Si", 0.8333, 0.6667, 0.4102], ["Si", 0.8333, 0.1667, 0.4102], ["C", 0.1667, 0.6667, 0.3953], ["C", 0.3333, 0.0, 0.3953], ["C", 0.1667, 0.1667, 0.3953], ["C", 0.3333, 0.5, 0.3953], ["C", 0.5, 0.8333, 0.3953], ["C", 0.5, 0.3333, 0.3953], ["C", 0.6667, 0.6667, 0.3953], ["C", 0.8333, 0.0, 0.3953], ["C", 0.6667, 0.1667, 0.3953], ["C", 0.8333, 0.5, 0.3953], ["C", 0.0, 0.8333, 0.3953], ["C", 0.0, 0.3333, 0.3953], ["H", 0.1667, 0.6667, 0.37], ["H", 0.3333, 0.0, 0.37], ["H", 0.1667, 0.1667, 0.37], ["H", 0.3333, 0.5, 0.37], ["H", 0.5, 0.8333, 0.37], ["H", 0.5, 0.3333, 0.37], ["H", 0.6667, 0.6667, 0.37], ["H", 0.8333, 0.0, 0.37], ["H", 0.6667, 0.1667, 0.37], ["H", 0.8333, 0.5, 0.37], ["H", 0.0, 0.8333, 0.37], ["H", 0.0, 0.3333, 0.37], ["Si", 0.0053, 0.5062, 0.9995], ["Si", 0.1657, 0.8341, 0.9995], ["Si", 0.9966, 0.0033, 0.999], ["Si", 0.1652, 0.3361, 0.0028], ["Si", 0.3338, 0.6657, 0.9987], ["Si", 0.3311, 0.1698, 0.0005], ["Si", 0.4993, 0.4958, 0.9989], ["Si", 0.6651, 0.835, 0.9974], ["Si", 0.5015, 0.0053, 0.9987], ["Si", 0.6702, 0.3366, 0.0017], ["Si", 0.8352, 0.6655, 0.9972], ["Si", 0.8311, 0.1696, 0.0019], ["C", 0.1695, 0.6707, 0.0149], ["C", 0.332, 0.0019, 0.0136], ["C", 0.1637, 0.1671, 0.0154], ["C", 0.3359, 0.5006, 0.0153], ["C", 0.4999, 0.8355, 0.0131], ["C", 0.5003, 0.3328, 0.0152], ["C", 0.6671, 0.6665, 0.0119], ["C", 0.8309, 0.0006, 0.0142], ["C", 0.666, 0.1686, 0.0161], ["C", 0.8372, 0.5038, 0.0147], ["C", 0.9979, 0.8351, 0.0132], ["C", 0.9991, 0.3368, 0.0153], ["Si", 0.1673, 0.6676, 0.0594], ["Si", 0.3331, 0.0001, 0.0591], ["Si", 0.166, 0.1663, 0.0599], ["Si", 0.3345, 0.5005, 0.0597], ["Si", 0.5, 0.8337, 0.0586], ["Si", 0.4998, 0.3332, 0.0598], ["Si", 0.6668, 0.6667, 0.0584], ["Si", 0.8326, 0.9995, 0.0593], ["Si", 0.6662, 0.1667, 0.0601], ["Si", 0.8345, 0.5013, 0.0595], ["Si", 0.9991, 0.8333, 0.0588], ["Si", 0.9997, 0.3344, 0.06], ["C", 0.1667, 0.5, 0.0744], ["C", 0.3333, 0.8333, 0.0744], ["C", 0.1667, 1.0, 0.0744], ["C", 0.3333, 0.3333, 0.0744], ["C", 0.5, 0.6667, 0.0744], ["C", 0.5, 0.1667, 0.0744], ["C", 0.6667, 0.5, 0.0744], ["C", 0.8333, 0.8333, 0.0744], ["C", 0.6667, 1.0, 0.0744], ["C", 0.8333, 0.3333, 0.0744], ["C", 0.0, 0.6667, 0.0744], ["C", 0.0, 0.1667, 0.0744], ["Si", 0.1667, 0.5, 0.1192], ["Si", 0.3333, 0.8333, 0.1192], ["Si", 0.1667, 1.0, 0.1192], ["Si", 0.3333, 0.3333, 0.1192], ["Si", 0.5, 0.6667, 0.1192], ["Si", 0.5, 0.1667, 0.1192], ["Si", 0.6667, 0.5, 0.1192], ["Si", 0.8333, 0.8333, 0.1192], ["Si", 0.6667, 1.0, 0.1192], ["Si", 0.8333, 0.3333, 0.1192], ["Si", 0.0, 0.6667, 0.1192], ["Si", 0.0, 0.1667, 0.1192], ["C", 0.1667, 0.6667, 0.1341], ["C", 0.3333, 0.0, 0.1341], ["C", 0.1667, 0.1667, 0.1341], ["C", 0.3333, 0.5, 0.1341], ["C", 0.5, 0.8333, 0.1341], ["C", 0.5, 0.3333, 0.1341], ["C", 0.6667, 0.6667, 0.1341], ["C", 0.8333, 0.0, 0.1341], ["C", 0.6667, 0.1667, 0.1341], ["C", 0.8333, 0.5, 0.1341], ["C", 0.0, 0.8333, 0.1341], ["C", 0.0, 0.3333, 0.1341], ["Si", 0.1667, 0.6667, 0.1788], ["Si", 0.3333, 0.0, 0.1788], ["Si", 0.1667, 0.1667, 0.1788], ["Si", 0.3333, 0.5, 0.1788], ["Si", 0.5, 0.8333, 0.1788], ["Si", 0.5, 0.3333, 0.1788], ["Si", 0.6667, 0.6667, 0.1788], ["Si", 0.8333, 0.0, 0.1788], ["Si", 0.6667, 0.1667, 0.1788], ["Si", 0.8333, 0.5, 0.1788], ["Si", 0.0, 0.8333, 0.1788], ["Si", 0.0, 0.3333, 0.1788], ["C", 1.0, 0.5, 0.1935], ["C", 0.1667, 0.8333, 0.1935], ["C", 0.0, 0.0, 0.1935], ["C", 0.1667, 0.3333, 0.1935], ["C", 0.3333, 0.6667, 0.1935], ["C", 0.3333, 0.1667, 0.1935], ["C", 0.5, 0.5, 0.1935], ["C", 0.6667, 0.8333, 0.1935], ["C", 0.5, 1.0, 0.1935], ["C", 0.6667, 0.3333, 0.1935], ["C", 0.8333, 0.6667, 0.1935], ["C", 0.8333, 0.1667, 0.1935], ["Si", 1.0, 0.5, 0.2384], ["Si", 0.1667, 0.8333, 0.2384], ["Si", 0.0, 0.0, 0.2384], ["Si", 0.1667, 0.3333, 0.2384], ["Si", 0.3333, 0.6667, 0.2384], ["Si", 0.3333, 0.1667, 0.2384], ["Si", 0.5, 0.5, 0.2384], ["Si", 0.6667, 0.8333, 0.2384], ["Si", 0.5, 1.0, 0.2384], ["Si", 0.6667, 0.3333, 0.2384], ["Si", 0.8333, 0.6667, 0.2384], ["Si", 0.8333, 0.1667, 0.2384], ["C", 0.1667, 0.6667, 0.2533], ["C", 0.3333, 0.0, 0.2533], ["C", 0.1667, 0.1667, 0.2533], ["C", 0.3333, 0.5, 0.2533], ["C", 0.5, 0.8333, 0.2533], ["C", 0.5, 0.3333, 0.2533], ["C", 0.6667, 0.6667, 0.2533], ["C", 0.8333, 0.0, 0.2533], ["C", 0.6667, 0.1667, 0.2533], ["C", 0.8333, 0.5, 0.2533], ["C", 0.0, 0.8333, 0.2533], ["C", 0.0, 0.3333, 0.2533], ["H", 0.1667, 0.6667, 0.2786], ["H", 0.3333, 0.0, 0.2786], ["H", 0.1667, 0.1667, 0.2786], ["H", 0.3333, 0.5, 0.2786], ["H", 0.5, 0.8333, 0.2786], ["H", 0.5, 0.3333, 0.2786], ["H", 0.6667, 0.6667, 0.2786], ["H", 0.8333, 0.0, 0.2786], ["H", 0.6667, 0.1667, 0.2786], ["H", 0.8333, 0.5, 0.2786], ["H", 0.0, 0.8333, 0.2786], ["H", 0.0, 0.3333, 0.2786], ["O", 0.3128, 0.1796, 0.9613], ["O", 0.3036, 0.4518, 0.9131], ["O", 0.0352, 0.1985, 0.8561], ["Al", 0.1729, 0.698, 0.7887], ["Hf", 0.1423, 0.5266, 0.7215], ["Hf", 0.6958, 0.4802, 0.7668], ["O", 0.8198, 0.7013, 0.7598], ["O", 0.5746, 0.1338, 0.8462], ["Al", 0.0086, 0.4778, 0.8846], ["Al", 0.7122, 0.1308, 0.8176], ["Hf", 0.5503, 0.7936, 0.8092], ["O", 0.1592, 0.2244, 0.7927], ["O", 0.325, 0.6437, 0.961], ["O", 0.5899, 0.0036, 0.7865], ["O", 0.4818, 0.4943, 0.6867], ["O", 0.0268, 0.6232, 0.8556], ["O", 0.8322, 0.9521, 0.8969], ["O", 0.9844, 0.4773, 0.6875], ["O", 0.3294, 0.0816, 0.9015], ["Hf", 0.5015, 0.1367, 0.7754], ["Al", 0.1921, 0.3219, 0.8831], ["O", 0.8229, 0.5557, 0.8064], ["O", 0.4742, 0.8484, 0.7277], ["Al", 0.6496, 0.9733, 0.7456], ["Al", 0.6891, 0.2253, 0.8789], ["Al", 0.3187, 0.862, 0.7173], ["O", 0.2615, 0.2646, 0.735], ["O", 0.6684, 0.8405, 0.9585], ["O", 0.895, 0.2262, 0.8022], ["O", 0.8218, 0.1749, 0.9629], ["O", 0.3413, 0.3085, 0.8607], ["O", 0.1393, 0.1753, 0.913], ["Hf", 0.909, 0.9786, 0.8501], ["Hf", 0.6254, 0.7985, 0.9131], ["Al", 0.5205, 0.1533, 0.7092], ["O", 0.1514, 0.3334, 0.6878], ["O", 0.0872, 0.8028, 0.7962], ["O", 0.336, 0.7482, 0.8113], ["Hf", 0.0416, 0.1661, 0.7213], ["O", 0.1911, 0.7098, 0.7446], ["Al", 0.0716, 0.8103, 0.862], ["O", 0.7358, 0.1325, 0.9077], ["O", 0.1526, 0.8331, 0.9601], ["O", 0.1876, 0.8317, 0.6879], ["O", 0.8311, 0.0097, 0.736], ["O", 0.8847, 0.5258, 0.909], ["O", 0.8897, 0.7688, 0.8489], ["Hf", 0.3501, 0.1016, 0.856], ["O", 0.1672, 0.4738, 0.8609], ["O", 0.0256, 0.3462, 0.911], ["O", 0.9966, 0.0171, 0.9597], ["Hf", 0.1243, 0.006, 0.7892], ["O", 0.6664, 0.8052, 0.6905], ["O", 0.2689, 0.8764, 0.859], ["O", 0.4832, 0.6797, 0.8531], ["O", 0.3822, 0.1937, 0.6872], ["O", 0.9186, 0.9326, 0.8028], ["Hf", 0.3105, 0.7133, 0.868], ["O", 0.0309, 0.525, 0.9608], ["Al", 0.0276, 0.6702, 0.9335], ["O", 0.533, 0.2892, 0.7397], ["O", 0.8438, 0.6479, 0.958], ["O", 0.6095, 0.2761, 0.909], ["Hf", 0.9259, 0.1388, 0.9262], ["Hf", 0.1661, 0.0046, 0.9298], ["Al", 0.8357, 0.518, 0.8464], ["O", 0.1267, 0.0035, 0.8475], ["O", 0.6669, 0.1467, 0.7329], ["O", 0.0566, 0.9866, 0.7439], ["Hf", 0.3527, 0.3924, 0.7745], ["Hf", 0.1035, 0.3526, 0.8196], ["O", 0.516, 0.0318, 0.9608], ["O", 0.8503, 0.1821, 0.6866], ["O", 0.1606, 0.6261, 0.9083], ["O", 0.3382, 0.0887, 0.8041], ["Al", 0.1835, 0.5066, 0.9372], ["O", 0.1652, 0.3428, 0.9635], ["O", 0.0521, 0.8199, 0.9051], ["O", 0.8458, 0.6939, 0.6893], ["O", 0.6743, 0.3117, 0.6869], ["O", 0.6094, 0.7876, 0.7618], ["O", 0.9867, 0.3206, 0.739], ["O", 0.3286, 0.4876, 0.8113], ["O", 0.4817, 0.0042, 0.6847], ["Al", 0.3134, 0.339, 0.9429], ["O", 0.0647, 0.4993, 0.7915], ["O", 0.5339, 0.5121, 0.7432], ["O", 0.705, 0.2848, 0.791], ["O", 0.9973, 0.0086, 0.6873], ["Al", 0.8934, 0.3567, 0.7748], ["O", 0.3142, 0.6438, 0.6886], ["Hf", 0.5133, 0.5028, 0.8435], ["Al", 0.8475, 0.7369, 0.805], ["Al", 0.6547, 0.1795, 0.9408], ["O", 0.7166, 0.971, 0.8344], ["O", 0.8413, 0.4395, 0.7432], ["Al", 0.4286, 0.3463, 0.7137], ["O", 0.6523, 0.6724, 0.8126], ["O", 0.4606, 0.8167, 0.8998], ["O", 0.5135, 0.3869, 0.7995], ["O", 0.8484, 0.3564, 0.859], ["O", 0.6801, 0.3393, 0.9629], ["O", 0.6239, 0.6176, 0.9056], ["O", 0.49, 0.4649, 0.9599], ["Al", 0.821, 0.3068, 0.7112], ["Hf", 0.4935, 0.6706, 0.722], ["O", 0.3754, 0.0237, 0.7388], ["Hf", 0.6912, 0.4876, 0.9238], ["Hf", 0.8629, 0.8368, 0.7234], ["O", 0.6648, 0.4679, 0.8626], ["O", 0.3055, 0.5293, 0.7457]]}, "structure_after_r2scan": {"lattice_angstrom": [[9.228, 5.328, 0.0], [-9.228, 5.328, 0.0], [0.0, 0.0, 42.253]], "sites_fractional": [["Si", 0.9956, 0.4948, 0.6482], ["Si", 0.1687, 0.8322, 0.6499], ["Si", 0.9999, 0.999, 0.6484], ["Si", 0.1625, 0.3324, 0.6489], ["Si", 0.3272, 0.6605, 0.6487], ["Si", 0.3399, 0.1681, 0.6484], ["Si", 0.4971, 0.4977, 0.6476], ["Si", 0.6656, 0.8273, 0.6507], ["Si", 0.4964, 0.9974, 0.647], ["Si", 0.6682, 0.3297, 0.6478], ["Si", 0.8343, 0.6691, 0.6508], ["Si", 0.8344, 0.1655, 0.6483], ["C", 0.1635, 0.6631, 0.6342], ["C", 0.3313, 0.9992, 0.6329], ["C", 0.1691, 0.1671, 0.6352], ["C", 0.3304, 0.4974, 0.6336], ["C", 0.4981, 0.8287, 0.6355], ["C", 0.5031, 0.3343, 0.6334], ["C", 0.6659, 0.6641, 0.6344], ["C", 0.8308, 0.996, 0.6346], ["C", 0.6664, 0.1631, 0.6331], ["C", 0.8321, 0.5005, 0.6348], ["C", 0.0015, 0.8329, 0.6348], ["C", 0.9986, 0.3316, 0.6326], ["Si", 0.1659, 0.6658, 0.5893], ["Si", 0.3322, 0.9999, 0.5888], ["Si", 0.1673, 0.1667, 0.5895], ["Si", 0.3323, 0.4995, 0.5889], ["Si", 0.4999, 0.8321, 0.5896], ["Si", 0.5009, 0.3336, 0.5888], ["Si", 0.6669, 0.6664, 0.5895], ["Si", 0.8321, 0.9988, 0.5894], ["Si", 0.6668, 0.166, 0.5888], ["Si", 0.833, 0.5005, 0.5894], ["Si", 0.0004, 0.8331, 0.5896], ["Si", 0.9999, 0.3332, 0.5887], ["C", 0.1667, 0.5, 0.5742], ["C", 0.3333, 0.8333, 0.5742], ["C", 0.1667, 1.0, 0.5742], ["C", 0.3333, 0.3333, 0.5742], ["C", 0.5, 0.6667, 0.5742], ["C", 0.5, 0.1667, 0.5742], ["C", 0.6667, 0.5, 0.5742], ["C", 0.8333, 0.8333, 0.5742], ["C", 0.6667, 1.0, 0.5742], ["C", 0.8333, 0.3333, 0.5742], ["C", 0.0, 0.6667, 0.5742], ["C", 0.0, 0.1667, 0.5742], ["Si", 0.1667, 0.5, 0.5294], ["Si", 0.3333, 0.8333, 0.5294], ["Si", 0.1667, 1.0, 0.5294], ["Si", 0.3333, 0.3333, 0.5294], ["Si", 0.5, 0.6667, 0.5294], ["Si", 0.5, 0.1667, 0.5294], ["Si", 0.6667, 0.5, 0.5294], ["Si", 0.8333, 0.8333, 0.5294], ["Si", 0.6667, 1.0, 0.5294], ["Si", 0.8333, 0.3333, 0.5294], ["Si", 0.0, 0.6667, 0.5294], ["Si", 0.0, 0.1667, 0.5294], ["C", 0.1667, 0.6667, 0.5145], ["C", 0.3333, 0.0, 0.5145], ["C", 0.1667, 0.1667, 0.5145], ["C", 0.3333, 0.5, 0.5145], ["C", 0.5, 0.8333, 0.5145], ["C", 0.5, 0.3333, 0.5145], ["C", 0.6667, 0.6667, 0.5145], ["C", 0.8333, 0.0, 0.5145], ["C", 0.6667, 0.1667, 0.5145], ["C", 0.8333, 0.5, 0.5145], ["C", 0.0, 0.8333, 0.5145], ["C", 0.0, 0.3333, 0.5145], ["Si", 0.1667, 0.6667, 0.4698], ["Si", 0.3333, 0.0, 0.4698], ["Si", 0.1667, 0.1667, 0.4698], ["Si", 0.3333, 0.5, 0.4698], ["Si", 0.5, 0.8333, 0.4698], ["Si", 0.5, 0.3333, 0.4698], ["Si", 0.6667, 0.6667, 0.4698], ["Si", 0.8333, 0.0, 0.4698], ["Si", 0.6667, 0.1667, 0.4698], ["Si", 0.8333, 0.5, 0.4698], ["Si", 0.0, 0.8333, 0.4698], ["Si", 0.0, 0.3333, 0.4698], ["C", 1.0, 0.5, 0.455], ["C", 0.1667, 0.8333, 0.455], ["C", 0.0, 0.0, 0.455], ["C", 0.1667, 0.3333, 0.455], ["C", 0.3333, 0.6667, 0.455], ["C", 0.3333, 0.1667, 0.455], ["C", 0.5, 0.5, 0.455], ["C", 0.6667, 0.8333, 0.455], ["C", 0.5, 1.0, 0.455], ["C", 0.6667, 0.3333, 0.455], ["C", 0.8333, 0.6667, 0.455], ["C", 0.8333, 0.1667, 0.455], ["Si", 1.0, 0.5, 0.4102], ["Si", 0.1667, 0.8333, 0.4102], ["Si", 0.0, 0.0, 0.4102], ["Si", 0.1667, 0.3333, 0.4102], ["Si", 0.3333, 0.6667, 0.4102], ["Si", 0.3333, 0.1667, 0.4102], ["Si", 0.5, 0.5, 0.4102], ["Si", 0.6667, 0.8333, 0.4102], ["Si", 0.5, 1.0, 0.4102], ["Si", 0.6667, 0.3333, 0.4102], ["Si", 0.8333, 0.6667, 0.4102], ["Si", 0.8333, 0.1667, 0.4102], ["C", 0.1667, 0.6667, 0.3953], ["C", 0.3333, 0.0, 0.3953], ["C", 0.1667, 0.1667, 0.3953], ["C", 0.3333, 0.5, 0.3953], ["C", 0.5, 0.8333, 0.3953], ["C", 0.5, 0.3333, 0.3953], ["C", 0.6667, 0.6667, 0.3953], ["C", 0.8333, 0.0, 0.3953], ["C", 0.6667, 0.1667, 0.3953], ["C", 0.8333, 0.5, 0.3953], ["C", 0.0, 0.8333, 0.3953], ["C", 0.0, 0.3333, 0.3953], ["H", 0.1667, 0.6667, 0.37], ["H", 0.3333, 0.0, 0.37], ["H", 0.1667, 0.1667, 0.37], ["H", 0.3333, 0.5, 0.37], ["H", 0.5, 0.8333, 0.37], ["H", 0.5, 0.3333, 0.37], ["H", 0.6667, 0.6667, 0.37], ["H", 0.8333, 0.0, 0.37], ["H", 0.6667, 0.1667, 0.37], ["H", 0.8333, 0.5, 0.37], ["H", 0.0, 0.8333, 0.37], ["H", 0.0, 0.3333, 0.37], ["Si", 0.0054, 0.5058, 0.9997], ["Si", 0.1661, 0.8339, 0.9997], ["Si", 0.9973, 0.0033, 0.9992], ["Si", 0.1656, 0.3359, 0.0028], ["Si", 0.334, 0.6654, 0.9988], ["Si", 0.3316, 0.1694, 0.0007], ["Si", 0.499, 0.4954, 0.9989], ["Si", 0.6657, 0.8358, 0.9978], ["Si", 0.5018, 0.0051, 0.9987], ["Si", 0.6704, 0.3362, 0.0017], ["Si", 0.8356, 0.6651, 0.9974], ["Si", 0.8316, 0.1695, 0.0019], ["C", 0.1698, 0.6705, 0.015], ["C", 0.3325, 0.0017, 0.0136], ["C", 0.1645, 0.1673, 0.0155], ["C", 0.3359, 0.5005, 0.0153], ["C", 0.4998, 0.8353, 0.0132], ["C", 0.5008, 0.3327, 0.0152], ["C", 0.6672, 0.6667, 0.0118], ["C", 0.8317, 0.001, 0.0144], ["C", 0.6664, 0.1684, 0.0161], ["C", 0.8372, 0.5033, 0.0148], ["C", 0.9985, 0.835, 0.0133], ["C", 0.9995, 0.3366, 0.0153], ["Si", 0.1674, 0.6676, 0.0594], ["Si", 0.3332, 0.0, 0.0591], ["Si", 0.166, 0.1663, 0.0599], ["Si", 0.3345, 0.5004, 0.0596], ["Si", 0.4998, 0.8336, 0.0586], ["Si", 0.4998, 0.333, 0.0597], ["Si", 0.6667, 0.6665, 0.0583], ["Si", 0.8328, 0.9996, 0.0593], ["Si", 0.6663, 0.1666, 0.06], ["Si", 0.8345, 0.501, 0.0594], ["Si", 0.9991, 0.8332, 0.0588], ["Si", 0.9997, 0.3343, 0.0599], ["C", 0.1667, 0.5, 0.0744], ["C", 0.3333, 0.8333, 0.0744], ["C", 0.1667, 1.0, 0.0744], ["C", 0.3333, 0.3333, 0.0744], ["C", 0.5, 0.6667, 0.0744], ["C", 0.5, 0.1667, 0.0744], ["C", 0.6667, 0.5, 0.0744], ["C", 0.8333, 0.8333, 0.0744], ["C", 0.6667, 1.0, 0.0744], ["C", 0.8333, 0.3333, 0.0744], ["C", 0.0, 0.6667, 0.0744], ["C", 0.0, 0.1667, 0.0744], ["Si", 0.1667, 0.5, 0.1192], ["Si", 0.3333, 0.8333, 0.1192], ["Si", 0.1667, 1.0, 0.1192], ["Si", 0.3333, 0.3333, 0.1192], ["Si", 0.5, 0.6667, 0.1192], ["Si", 0.5, 0.1667, 0.1192], ["Si", 0.6667, 0.5, 0.1192], ["Si", 0.8333, 0.8333, 0.1192], ["Si", 0.6667, 1.0, 0.1192], ["Si", 0.8333, 0.3333, 0.1192], ["Si", 0.0, 0.6667, 0.1192], ["Si", 0.0, 0.1667, 0.1192], ["C", 0.1667, 0.6667, 0.1341], ["C", 0.3333, 0.0, 0.1341], ["C", 0.1667, 0.1667, 0.1341], ["C", 0.3333, 0.5, 0.1341], ["C", 0.5, 0.8333, 0.1341], ["C", 0.5, 0.3333, 0.1341], ["C", 0.6667, 0.6667, 0.1341], ["C", 0.8333, 0.0, 0.1341], ["C", 0.6667, 0.1667, 0.1341], ["C", 0.8333, 0.5, 0.1341], ["C", 0.0, 0.8333, 0.1341], ["C", 0.0, 0.3333, 0.1341], ["Si", 0.1667, 0.6667, 0.1788], ["Si", 0.3333, 0.0, 0.1788], ["Si", 0.1667, 0.1667, 0.1788], ["Si", 0.3333, 0.5, 0.1788], ["Si", 0.5, 0.8333, 0.1788], ["Si", 0.5, 0.3333, 0.1788], ["Si", 0.6667, 0.6667, 0.1788], ["Si", 0.8333, 0.0, 0.1788], ["Si", 0.6667, 0.1667, 0.1788], ["Si", 0.8333, 0.5, 0.1788], ["Si", 0.0, 0.8333, 0.1788], ["Si", 0.0, 0.3333, 0.1788], ["C", 1.0, 0.5, 0.1935], ["C", 0.1667, 0.8333, 0.1935], ["C", 0.0, 0.0, 0.1935], ["C", 0.1667, 0.3333, 0.1935], ["C", 0.3333, 0.6667, 0.1935], ["C", 0.3333, 0.1667, 0.1935], ["C", 0.5, 0.5, 0.1935], ["C", 0.6667, 0.8333, 0.1935], ["C", 0.5, 1.0, 0.1935], ["C", 0.6667, 0.3333, 0.1935], ["C", 0.8333, 0.6667, 0.1935], ["C", 0.8333, 0.1667, 0.1935], ["Si", 1.0, 0.5, 0.2384], ["Si", 0.1667, 0.8333, 0.2384], ["Si", 0.0, 0.0, 0.2384], ["Si", 0.1667, 0.3333, 0.2384], ["Si", 0.3333, 0.6667, 0.2384], ["Si", 0.3333, 0.1667, 0.2384], ["Si", 0.5, 0.5, 0.2384], ["Si", 0.6667, 0.8333, 0.2384], ["Si", 0.5, 1.0, 0.2384], ["Si", 0.6667, 0.3333, 0.2384], ["Si", 0.8333, 0.6667, 0.2384], ["Si", 0.8333, 0.1667, 0.2384], ["C", 0.1667, 0.6667, 0.2533], ["C", 0.3333, 0.0, 0.2533], ["C", 0.1667, 0.1667, 0.2533], ["C", 0.3333, 0.5, 0.2533], ["C", 0.5, 0.8333, 0.2533], ["C", 0.5, 0.3333, 0.2533], ["C", 0.6667, 0.6667, 0.2533], ["C", 0.8333, 0.0, 0.2533], ["C", 0.6667, 0.1667, 0.2533], ["C", 0.8333, 0.5, 0.2533], ["C", 0.0, 0.8333, 0.2533], ["C", 0.0, 0.3333, 0.2533], ["H", 0.1667, 0.6667, 0.2786], ["H", 0.3333, 0.0, 0.2786], ["H", 0.1667, 0.1667, 0.2786], ["H", 0.3333, 0.5, 0.2786], ["H", 0.5, 0.8333, 0.2786], ["H", 0.5, 0.3333, 0.2786], ["H", 0.6667, 0.6667, 0.2786], ["H", 0.8333, 0.0, 0.2786], ["H", 0.6667, 0.1667, 0.2786], ["H", 0.8333, 0.5, 0.2786], ["H", 0.0, 0.8333, 0.2786], ["H", 0.0, 0.3333, 0.2786], ["O", 0.3126, 0.1778, 0.9614], ["O", 0.3024, 0.4491, 0.9129], ["O", 0.0338, 0.1936, 0.8558], ["Al", 0.1707, 0.6952, 0.7884], ["Hf", 0.1384, 0.5244, 0.7213], ["Hf", 0.693, 0.4785, 0.7669], ["O", 0.8218, 0.6982, 0.7596], ["O", 0.5756, 0.1316, 0.8463], ["Al", 0.0082, 0.4763, 0.8848], ["Al", 0.7082, 0.1248, 0.8173], ["Hf", 0.5523, 0.7899, 0.8084], ["O", 0.1541, 0.219, 0.7923], ["O", 0.3253, 0.6428, 0.9611], ["O", 0.5886, 0.9994, 0.7861], ["O", 0.4787, 0.491, 0.6866], ["O", 0.0321, 0.6234, 0.8558], ["O", 0.8336, 0.9504, 0.897], ["O", 0.9815, 0.4758, 0.6874], ["O", 0.3295, 0.0835, 0.9014], ["Hf", 0.4987, 0.1318, 0.7748], ["Al", 0.1924, 0.3197, 0.8827], ["O", 0.8191, 0.5485, 0.8069], ["O", 0.4694, 0.8437, 0.7286], ["Al", 0.6471, 0.9698, 0.7449], ["Al", 0.6901, 0.2235, 0.8789], ["Al", 0.3166, 0.8594, 0.7168], ["O", 0.2573, 0.2598, 0.7346], ["O", 0.6708, 0.8464, 0.959], ["O", 0.891, 0.225, 0.8026], ["O", 0.8226, 0.1749, 0.9628], ["O", 0.3393, 0.3058, 0.8601], ["O", 0.139, 0.174, 0.913], ["Hf", 0.9091, 0.974, 0.8504], ["Hf", 0.626, 0.802, 0.914], ["Al", 0.5173, 0.1507, 0.7089], ["O", 0.1497, 0.3328, 0.6878], ["O", 0.0811, 0.7981, 0.7961], ["O", 0.3351, 0.7469, 0.8107], ["Hf", 0.0369, 0.1635, 0.7207], ["O", 0.1886, 0.7079, 0.7446], ["Al", 0.0749, 0.8097, 0.8623], ["O", 0.7343, 0.128, 0.9077], ["O", 0.1535, 0.8325, 0.9602], ["O", 0.1842, 0.8285, 0.6879], ["O", 0.8289, 0.0086, 0.7358], ["O", 0.8864, 0.5283, 0.909], ["O", 0.8914, 0.76, 0.8488], ["Hf", 0.349, 0.0989, 0.8559], ["O", 0.1653, 0.4684, 0.8609], ["O", 0.0237, 0.3447, 0.9113], ["O", 0.9974, 0.017, 0.9598], ["Hf", 0.1229, 0.0045, 0.788], ["O", 0.662, 0.8045, 0.6902], ["O", 0.2715, 0.8764, 0.859], ["O", 0.4794, 0.6729, 0.8516], ["O", 0.3805, 0.1911, 0.6872], ["O", 0.9199, 0.929, 0.8032], ["Hf", 0.3085, 0.7091, 0.8671], ["O", 0.0315, 0.5247, 0.9609], ["Al", 0.0284, 0.6699, 0.934], ["O", 0.53, 0.2867, 0.7396], ["O", 0.8459, 0.6474, 0.9583], ["O", 0.6119, 0.2755, 0.909], ["Hf", 0.9269, 0.1375, 0.9264], ["Hf", 0.1672, 0.0038, 0.93], ["Al", 0.837, 0.5271, 0.848], ["O", 0.1257, 0.9999, 0.8484], ["O", 0.6627, 0.1429, 0.7327], ["O", 0.052, 0.9824, 0.7435], ["Hf", 0.3478, 0.3891, 0.7739], ["Hf", 0.0998, 0.3485, 0.8195], ["O", 0.516, 0.0316, 0.9608], ["O", 0.8488, 0.1809, 0.6867], ["O", 0.161, 0.6236, 0.9083], ["O", 0.3359, 0.0863, 0.8036], ["Al", 0.1837, 0.5054, 0.9373], ["O", 0.1653, 0.3418, 0.9635], ["O", 0.0552, 0.8194, 0.9053], ["O", 0.841, 0.6902, 0.6892], ["O", 0.6716, 0.3091, 0.6869], ["O", 0.613, 0.7855, 0.7605], ["O", 0.9837, 0.3185, 0.739], ["O", 0.3218, 0.4832, 0.8104], ["O", 0.4784, 0.9999, 0.685], ["Al", 0.3125, 0.3368, 0.9428], ["O", 0.0623, 0.4972, 0.7913], ["O", 0.5307, 0.5095, 0.7432], ["O", 0.7, 0.2801, 0.7904], ["O", 0.9937, 0.0054, 0.6873], ["Al", 0.8897, 0.3559, 0.7751], ["O", 0.312, 0.6439, 0.6886], ["Hf", 0.5117, 0.4992, 0.8421], ["Al", 0.8556, 0.7342, 0.8043], ["Al", 0.6558, 0.1788, 0.9409], ["O", 0.7161, 0.9671, 0.834], ["O", 0.8384, 0.4365, 0.7431], ["Al", 0.4256, 0.3433, 0.7135], ["O", 0.6556, 0.6714, 0.812], ["O", 0.4593, 0.8126, 0.8984], ["O", 0.5095, 0.3849, 0.7992], ["O", 0.8472, 0.3602, 0.8599], ["O", 0.6813, 0.3389, 0.9629], ["O", 0.63, 0.6254, 0.9081], ["O", 0.4875, 0.4628, 0.9602], ["Al", 0.8181, 0.3045, 0.7111], ["Hf", 0.4902, 0.6672, 0.7216], ["O", 0.3709, 0.0203, 0.7386], ["Hf", 0.6926, 0.4878, 0.9239], ["Hf", 0.8584, 0.8333, 0.7232], ["O", 0.6633, 0.4727, 0.864], ["O", 0.3019, 0.526, 0.7451]]}, "definitions": "The barrier for holes is the channel's valence edge less the insulator's, and that for electrons is the insulator's conduction edge less the channel's. By our own rule, the glass's valence edge passes over one filled level for every 20 anions, which in oxides usually puts it 0.2 to 0.7 eV under the highest, and with nitrogen can put it further. Its conduction edge passes over up to as many empty levels that are spread over fewer than ten atoms.", "run_times": ["r²SCAN and HSE06 on the channel's crystal (8 atoms): 8 s on 16 vCPUs (Intel Xeon).", "melt, quench and vibrations of the glass with PET-MAD, 6 runs (110 atoms): 1,183 to 3,055 s each on 4 vCPUs (AMD EPYC, Intel Xeon).", "r²SCAN relaxation of the glass in the DFT code, 6 runs (110 atoms): 103 to 421 s each on 16 vCPUs (AMD EPYC, Intel Xeon).", "levels of the glass in the DFT code, once with HSE06 and twice with dielectric-dependent PBE0, 6 runs (110 atoms): 289 to 497 s each on 16 vCPUs (AMD EPYC).", "melt and quench of the insulator on the channel with PET-MAD, 10 runs (279 atoms): 923 to 3,108 s each on 16 vCPUs (AMD EPYC, Intel Xeon).", "r²SCAN relaxation of the stack in the DFT code, 10 runs (375 atoms): 205 to 587 s each on 16 vCPUs (AMD EPYC, Intel Xeon)."]}